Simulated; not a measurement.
{"material": "amorphous Al₀.₉Ca₀.₁O₁.₄₅ on 4H-SiC", "family": "amorphous insulators on GaN and silicon carbide", "design": {"channel": "4H-SiC", "host": "Al", "guest": "Ca", "share": 0.1, "nitrogen": 0}, "what": "one periodic stack of amorphous Al₀.₉Ca₀.₁O₁.₄₅ and 4H-SiC(0001), with two interfaces", "formula": "Al42Ca5C120H24O80Si120", "method": "Quenched from the melt with the learned potential PET-MAD, and partly relaxed in r²SCAN with the channel's inner planes held. The barriers use this stack's line-up, HSE06 edges for the channel, and dielectric-dependent PBE0 edges for the vibrating glass. The channel is two mirrored halves, whose backs are capped with hydrogen and face each other across a gap.", "check_against_measurements": {"summary": "Barriers for holes were compared with 18 photoemission values from three groups, mostly of simple oxides on GaN. A change of insulator within one group's values was 0.63 eV off, against 1.03 eV for predicting no change, but among the metal oxides alone it was hardly better than predicting no change. Barriers for electrons failed the same check (1.6 eV off, no better than no change), and oxynitrides, the interface's own dipole and the other properties are unchecked.", "properties": {"barrier for holes": {"bar": "missed, with an error in a change of 0.63 eV, where 0.5 was allowed and predicting no change gives 1.03", "least_change_taken_as_resolved": "0.65 eV"}}, "failed": {"barrier for electrons": "an error in a change of 1.63 eV, against a bar of 0.50 and 1.60 for predicting no change"}}, "known_limit": "Against 12 measured cases on GaN and SiC, ten of this method's conduction edges were within about 0.8 eV, as often high as low. MgO's was about 3 eV too low, and that of an oxide of Al and Ti 1.5 eV too high. So a change in the barrier for electrons between insulators was no better than predicting none.", "caveats": ["By our own rule, a cell is partly crystallised if its cations' strongest Bragg peak is over half a perfect crystal's. Glassy ones have 0.15 to 0.4 of it, and some lie between.", "The hybrid's gaps of these glasses can miss those of real films by about 2 eV either way. Silica's is 9.9 eV against a measured 8.9 (Afanas'ev and Stesmans, 2000), and MgO's barriers on GaN are 2.3 eV for holes and 0.1 for electrons, against a measured 1.2 and 2.8 (Supardan and colleagues, 2019)."], "against_photoemission": "This very pair wasn't compared. In the check's Al₂O₃ on 4H-SiC, the insulator's conduction edge over the channel's valence edge is 0.82 eV below one group's measured value, and the barrier for holes is 0.71 eV above one group's measured value. This design may miss by another amount.", "quench_ps": 13.8, "partly_crystallised": false, "strongest_bragg_peak_of_the_cations": 0.292, "barriers_ev": {"electrons": 1.2, "holes": 2.742}, "r2scan_gap_at_one_k_point_ev": 1.923, "largest_force_left_ev_angstrom": 0.062, "structure_from_learned_potential": {"lattice_angstrom": [[9.228, 5.328, 0.0], [-9.228, 5.328, 0.0], [0.0, 0.0, 44.995]], "sites_fractional": [["Si", 0.0059, 0.5032, 0.607], ["Si", 0.1718, 0.8364, 0.6082], ["Si", 0.0044, 0.0086, 0.6084], ["Si", 0.1698, 0.3365, 0.6081], ["Si", 0.3409, 0.6757, 0.61], ["Si", 0.3336, 0.1676, 0.6081], ["Si", 0.5019, 0.5056, 0.6111], ["Si", 0.6763, 0.8387, 0.6074], ["Si", 0.5021, 0.0072, 0.6084], ["Si", 0.6724, 0.3377, 0.6101], ["Si", 0.833, 0.6667, 0.6088], ["Si", 0.8401, 0.174, 0.6078], ["C", 0.1721, 0.6706, 0.5948], ["C", 0.3356, 0.0029, 0.5941], ["C", 0.1708, 0.1714, 0.5941], ["C", 0.3366, 0.5057, 0.5962], ["C", 0.5069, 0.8404, 0.5959], ["C", 0.5037, 0.3376, 0.597], ["C", 0.6679, 0.6681, 0.5947], ["C", 0.8383, 0.0066, 0.5942], ["C", 0.6707, 0.1715, 0.5955], ["C", 0.8371, 0.5025, 0.5952], ["C", 0.0022, 0.8369, 0.5964], ["C", 0.0045, 0.3373, 0.5938], ["Si", 0.1678, 0.6672, 0.5528], ["Si", 0.3336, 0.0004, 0.5526], ["Si", 0.1673, 0.1674, 0.5526], ["Si", 0.3341, 0.5012, 0.5536], ["Si", 0.5009, 0.8343, 0.5533], ["Si", 0.5008, 0.3345, 0.5538], ["Si", 0.6663, 0.6663, 0.553], ["Si", 0.8341, 0.0011, 0.5525], ["Si", 0.6671, 0.1675, 0.5531], ["Si", 0.8335, 0.5001, 0.553], ["Si", 0.0002, 0.8339, 0.5535], ["Si", 0.0007, 0.3338, 0.5523], ["C", 0.1667, 0.5, 0.5392], ["C", 0.3333, 0.8333, 0.5392], ["C", 0.1667, 1.0, 0.5392], ["C", 0.3333, 0.3333, 0.5392], ["C", 0.5, 0.6667, 0.5392], ["C", 0.5, 0.1667, 0.5392], ["C", 0.6667, 0.5, 0.5392], ["C", 0.8333, 0.8333, 0.5392], ["C", 0.6667, 1.0, 0.5392], ["C", 0.8333, 0.3333, 0.5392], ["C", 0.0, 0.6667, 0.5392], ["C", 0.0, 0.1667, 0.5392], ["Si", 0.1667, 0.5, 0.4971], ["Si", 0.3333, 0.8333, 0.4971], ["Si", 0.1667, 1.0, 0.4971], ["Si", 0.3333, 0.3333, 0.4971], ["Si", 0.5, 0.6667, 0.4971], ["Si", 0.5, 0.1667, 0.4971], ["Si", 0.6667, 0.5, 0.4971], ["Si", 0.8333, 0.8333, 0.4971], ["Si", 0.6667, 1.0, 0.4971], ["Si", 0.8333, 0.3333, 0.4971], ["Si", 0.0, 0.6667, 0.4971], ["Si", 0.0, 0.1667, 0.4971], ["C", 0.1667, 0.6667, 0.4831], ["C", 0.3333, 0.0, 0.4831], ["C", 0.1667, 0.1667, 0.4831], ["C", 0.3333, 0.5, 0.4831], ["C", 0.5, 0.8333, 0.4831], ["C", 0.5, 0.3333, 0.4831], ["C", 0.6667, 0.6667, 0.4831], ["C", 0.8333, 0.0, 0.4831], ["C", 0.6667, 0.1667, 0.4831], ["C", 0.8333, 0.5, 0.4831], ["C", 0.0, 0.8333, 0.4831], ["C", 0.0, 0.3333, 0.4831], ["Si", 0.1667, 0.6667, 0.4412], ["Si", 0.3333, 0.0, 0.4412], ["Si", 0.1667, 0.1667, 0.4412], ["Si", 0.3333, 0.5, 0.4412], ["Si", 0.5, 0.8333, 0.4412], ["Si", 0.5, 0.3333, 0.4412], ["Si", 0.6667, 0.6667, 0.4412], ["Si", 0.8333, 0.0, 0.4412], ["Si", 0.6667, 0.1667, 0.4412], ["Si", 0.8333, 0.5, 0.4412], ["Si", 0.0, 0.8333, 0.4412], ["Si", 0.0, 0.3333, 0.4412], ["C", 1.0, 0.5, 0.4273], ["C", 0.1667, 0.8333, 0.4273], ["C", 0.0, 0.0, 0.4273], ["C", 0.1667, 0.3333, 0.4273], ["C", 0.3333, 0.6667, 0.4273], ["C", 0.3333, 0.1667, 0.4273], ["C", 0.5, 0.5, 0.4273], ["C", 0.6667, 0.8333, 0.4273], ["C", 0.5, 1.0, 0.4273], ["C", 0.6667, 0.3333, 0.4273], ["C", 0.8333, 0.6667, 0.4273], ["C", 0.8333, 0.1667, 0.4273], ["Si", 1.0, 0.5, 0.3852], ["Si", 0.1667, 0.8333, 0.3852], ["Si", 0.0, 0.0, 0.3852], ["Si", 0.1667, 0.3333, 0.3852], ["Si", 0.3333, 0.6667, 0.3852], ["Si", 0.3333, 0.1667, 0.3852], ["Si", 0.5, 0.5, 0.3852], ["Si", 0.6667, 0.8333, 0.3852], ["Si", 0.5, 1.0, 0.3852], ["Si", 0.6667, 0.3333, 0.3852], ["Si", 0.8333, 0.6667, 0.3852], ["Si", 0.8333, 0.1667, 0.3852], ["C", 0.1667, 0.6667, 0.3712], ["C", 0.3333, 0.0, 0.3712], ["C", 0.1667, 0.1667, 0.3712], ["C", 0.3333, 0.5, 0.3712], ["C", 0.5, 0.8333, 0.3712], ["C", 0.5, 0.3333, 0.3712], ["C", 0.6667, 0.6667, 0.3712], ["C", 0.8333, 0.0, 0.3712], ["C", 0.6667, 0.1667, 0.3712], ["C", 0.8333, 0.5, 0.3712], ["C", 0.0, 0.8333, 0.3712], ["C", 0.0, 0.3333, 0.3712], ["H", 0.1667, 0.6667, 0.3474], ["H", 0.3333, 0.0, 0.3474], ["H", 0.1667, 0.1667, 0.3474], ["H", 0.3333, 0.5, 0.3474], ["H", 0.5, 0.8333, 0.3474], ["H", 0.5, 0.3333, 0.3474], ["H", 0.6667, 0.6667, 0.3474], ["H", 0.8333, 0.0, 0.3474], ["H", 0.6667, 0.1667, 0.3474], ["H", 0.8333, 0.5, 0.3474], ["H", 0.0, 0.8333, 0.3474], ["H", 0.0, 0.3333, 0.3474], ["Si", 0.9955, 0.4965, 0.0004], ["Si", 0.1616, 0.8311, 0.0004], ["Si", 0.9935, 0.994, 0.9983], ["Si", 0.1654, 0.3367, 0.9977], ["Si", 0.3347, 0.6679, 0.0001], ["Si", 0.3314, 0.1617, 0.9992], ["Si", 0.4975, 0.4979, 0.9988], ["Si", 0.6652, 0.8361, 0.001], ["Si", 0.4975, 0.9978, 0.9991], ["Si", 0.6644, 0.3306, 0.9995], ["Si", 0.8304, 0.6646, 0.999], ["Si", 0.8371, 0.1643, 0.0008], ["C", 0.1647, 0.665, 0.0135], ["C", 0.3309, 0.9981, 0.0141], ["C", 0.1639, 0.1652, 0.0107], ["C", 0.333, 0.4994, 0.0134], ["C", 0.4978, 0.8335, 0.0143], ["C", 0.4968, 0.3303, 0.0132], ["C", 0.6634, 0.665, 0.013], ["C", 0.8337, 0.998, 0.0151], ["C", 0.6665, 0.1648, 0.0129], ["C", 0.8295, 0.4977, 0.0134], ["C", 0.9963, 0.8313, 0.0139], ["C", 0.0003, 0.3331, 0.0145], ["Si", 0.1663, 0.6663, 0.0558], ["Si", 0.333, 0.9999, 0.0559], ["Si", 0.166, 0.1665, 0.0548], ["Si", 0.3333, 0.4998, 0.0555], ["Si", 0.4994, 0.8334, 0.0561], ["Si", 0.4992, 0.3327, 0.0556], ["Si", 0.6659, 0.6662, 0.0555], ["Si", 0.8338, 0.9996, 0.0563], ["Si", 0.6666, 0.1663, 0.0555], ["Si", 0.8326, 0.4995, 0.0557], ["Si", 0.9991, 0.8331, 0.0558], ["Si", 0.0004, 0.3335, 0.056], ["C", 0.1667, 0.5, 0.0698], ["C", 0.3333, 0.8333, 0.0698], ["C", 0.1667, 1.0, 0.0698], ["C", 0.3333, 0.3333, 0.0698], ["C", 0.5, 0.6667, 0.0698], ["C", 0.5, 0.1667, 0.0698], ["C", 0.6667, 0.5, 0.0698], ["C", 0.8333, 0.8333, 0.0698], ["C", 0.6667, 1.0, 0.0698], ["C", 0.8333, 0.3333, 0.0698], ["C", 0.0, 0.6667, 0.0698], ["C", 0.0, 0.1667, 0.0698], ["Si", 0.1667, 0.5, 0.1119], ["Si", 0.3333, 0.8333, 0.1119], ["Si", 0.1667, 1.0, 0.1119], ["Si", 0.3333, 0.3333, 0.1119], ["Si", 0.5, 0.6667, 0.1119], ["Si", 0.5, 0.1667, 0.1119], ["Si", 0.6667, 0.5, 0.1119], ["Si", 0.8333, 0.8333, 0.1119], ["Si", 0.6667, 1.0, 0.1119], ["Si", 0.8333, 0.3333, 0.1119], ["Si", 0.0, 0.6667, 0.1119], ["Si", 0.0, 0.1667, 0.1119], ["C", 0.1667, 0.6667, 0.1259], ["C", 0.3333, 0.0, 0.1259], ["C", 0.1667, 0.1667, 0.1259], ["C", 0.3333, 0.5, 0.1259], ["C", 0.5, 0.8333, 0.1259], ["C", 0.5, 0.3333, 0.1259], ["C", 0.6667, 0.6667, 0.1259], ["C", 0.8333, 0.0, 0.1259], ["C", 0.6667, 0.1667, 0.1259], ["C", 0.8333, 0.5, 0.1259], ["C", 0.0, 0.8333, 0.1259], ["C", 0.0, 0.3333, 0.1259], ["Si", 0.1667, 0.6667, 0.1679], ["Si", 0.3333, 0.0, 0.1679], ["Si", 0.1667, 0.1667, 0.1679], ["Si", 0.3333, 0.5, 0.1679], ["Si", 0.5, 0.8333, 0.1679], ["Si", 0.5, 0.3333, 0.1679], ["Si", 0.6667, 0.6667, 0.1679], ["Si", 0.8333, 0.0, 0.1679], ["Si", 0.6667, 0.1667, 0.1679], ["Si", 0.8333, 0.5, 0.1679], ["Si", 0.0, 0.8333, 0.1679], ["Si", 0.0, 0.3333, 0.1679], ["C", 1.0, 0.5, 0.1817], ["C", 0.1667, 0.8333, 0.1817], ["C", 0.0, 0.0, 0.1817], ["C", 0.1667, 0.3333, 0.1817], ["C", 0.3333, 0.6667, 0.1817], ["C", 0.3333, 0.1667, 0.1817], ["C", 0.5, 0.5, 0.1817], ["C", 0.6667, 0.8333, 0.1817], ["C", 0.5, 1.0, 0.1817], ["C", 0.6667, 0.3333, 0.1817], ["C", 0.8333, 0.6667, 0.1817], ["C", 0.8333, 0.1667, 0.1817], ["Si", 1.0, 0.5, 0.2238], ["Si", 0.1667, 0.8333, 0.2238], ["Si", 0.0, 0.0, 0.2238], ["Si", 0.1667, 0.3333, 0.2238], ["Si", 0.3333, 0.6667, 0.2238], ["Si", 0.3333, 0.1667, 0.2238], ["Si", 0.5, 0.5, 0.2238], ["Si", 0.6667, 0.8333, 0.2238], ["Si", 0.5, 1.0, 0.2238], ["Si", 0.6667, 0.3333, 0.2238], ["Si", 0.8333, 0.6667, 0.2238], ["Si", 0.8333, 0.1667, 0.2238], ["C", 0.1667, 0.6667, 0.2379], ["C", 0.3333, 0.0, 0.2379], ["C", 0.1667, 0.1667, 0.2379], ["C", 0.3333, 0.5, 0.2379], ["C", 0.5, 0.8333, 0.2379], ["C", 0.5, 0.3333, 0.2379], ["C", 0.6667, 0.6667, 0.2379], ["C", 0.8333, 0.0, 0.2379], ["C", 0.6667, 0.1667, 0.2379], ["C", 0.8333, 0.5, 0.2379], ["C", 0.0, 0.8333, 0.2379], ["C", 0.0, 0.3333, 0.2379], ["H", 0.1667, 0.6667, 0.2616], ["H", 0.3333, 0.0, 0.2616], ["H", 0.1667, 0.1667, 0.2616], ["H", 0.3333, 0.5, 0.2616], ["H", 0.5, 0.8333, 0.2616], ["H", 0.5, 0.3333, 0.2616], ["H", 0.6667, 0.6667, 0.2616], ["H", 0.8333, 0.0, 0.2616], ["H", 0.6667, 0.1667, 0.2616], ["H", 0.8333, 0.5, 0.2616], ["H", 0.0, 0.8333, 0.2616], ["H", 0.0, 0.3333, 0.2616], ["O", 0.3574, 0.4128, 0.8072], ["O", 0.8607, 0.8613, 0.6891], ["O", 0.5534, 0.7095, 0.6902], ["O", 0.0471, 0.8154, 0.7378], ["Al", 0.8035, 0.4998, 0.6747], ["O", 0.5007, 0.3171, 0.9085], ["O", 0.1111, 0.6515, 0.8651], ["O", 0.4335, 0.6679, 0.7724], ["Al", 0.2887, 0.3284, 0.7309], ["O", 0.1684, 0.9974, 0.6868], ["O", 0.5402, 0.596, 0.8821], ["O", 0.6374, 0.2362, 0.7463], ["O", 0.6665, 0.856, 0.9653], ["Ca", 0.8406, 0.8079, 0.8706], ["Al", 0.9204, 0.8098, 0.9381], ["Al", 0.1459, 0.9914, 0.7582], ["Al", 0.8184, 0.3051, 0.7351], ["Al", 0.3995, 0.2844, 0.791], ["Al", 0.3267, 0.0053, 0.6687], ["Al", 0.6575, 0.0116, 0.8813], ["Al", 0.7115, 0.7084, 0.6704], ["O", 0.7908, 0.018, 0.8568], ["Al", 0.1374, 0.5177, 0.7276], ["O", 0.484, 0.1367, 0.6933], ["Al", 0.1723, 0.1626, 0.6686], ["O", 0.8227, 0.1228, 0.7353], ["O", 0.6672, 0.537, 0.6908], ["O", 0.8603, 0.3012, 0.7748], ["Ca", 0.3772, 0.1035, 0.8761], ["O", 0.8005, 0.8519, 0.9182], ["Al", 0.3413, 0.8556, 0.7294], ["O", 0.6069, 0.1422, 0.8683], ["O", 0.0452, 0.0294, 0.8461], ["Al", 0.6505, 0.1704, 0.6728], ["O", 0.2867, 0.9178, 0.9093], ["Al", 0.1092, 0.9773, 0.8164], ["O", 0.7431, 0.0728, 0.9154], ["O", 0.2454, 0.1075, 0.7923], ["O", 0.4795, 0.9918, 0.9631], ["Al", 0.4665, 0.1751, 0.7317], ["O", 0.6567, 0.4327, 0.8555], ["O", 0.5148, 0.8715, 0.733], ["Al", 0.0226, 0.3466, 0.6663], ["O", 0.3129, 0.3083, 0.6915], ["O", 0.3492, 0.2964, 0.8584], ["Al", 0.8063, 0.9961, 0.9423], ["O", 0.1555, 0.5763, 0.9136], ["O", 0.1448, 0.5123, 0.6887], ["O", 0.4889, 0.7298, 0.8283], ["O", 0.4234, 0.5178, 0.7251], ["O", 0.6114, 0.0365, 0.7858], ["O", 0.1916, 0.8701, 0.8228], ["Al", 0.2345, 0.3619, 0.8443], ["Al", 0.0111, 0.8341, 0.6993], ["O", 0.6523, 0.3291, 0.9627], ["Al", 0.1658, 0.519, 0.9495], ["O", 0.8569, 0.1878, 0.6447], ["O", 0.2106, 0.6911, 0.7449], ["O", 0.8936, 0.3844, 0.8838], ["Al", 0.8073, 0.7499, 0.7792], ["Al", 0.9709, 0.388, 0.8052], ["O", 0.3315, 0.6617, 0.9633], ["O", 0.8518, 0.1564, 0.9651], ["O", 0.3282, 0.835, 0.6896], ["O", 0.0869, 0.2919, 0.875], ["Al", 0.4818, 0.6032, 0.8029], ["Al", 0.4479, 0.6788, 0.865], ["O", 0.6889, 0.3372, 0.647], ["O", 0.999, 0.4903, 0.9639], ["Al", 0.0021, 0.1741, 0.7284], ["O", 0.9847, 0.9073, 0.7857], ["Al", 0.6764, 0.2302, 0.7877], ["O", 0.5094, 0.8323, 0.8868], ["Al", 0.7416, 0.3242, 0.8612], ["Al", 0.6774, 0.9772, 0.7557], ["O", 0.4928, 0.0235, 0.6451], ["Al", 0.7304, 0.5086, 0.8173], ["Al", 0.4729, 0.492, 0.6875], ["O", 0.496, 0.483, 0.9617], ["O", 0.1352, 0.3574, 0.738], ["Al", 0.4997, 0.3303, 0.9468], ["O", 0.3491, 0.1564, 0.9609], ["O", 0.8052, 0.3256, 0.6929], ["O", 0.0041, 0.0334, 0.6445], ["O", 0.9636, 0.4889, 0.7355], ["O", 0.505, 0.5228, 0.6472], ["O", 0.3509, 0.7021, 0.6465], ["O", 0.0184, 0.5, 0.6438], ["Al", 0.0909, 0.4701, 0.8792], ["O", 0.9693, 0.9752, 0.9614], ["O", 0.1579, 0.3233, 0.6447], ["Al", 0.5243, 0.7008, 0.7381], ["O", 0.6571, 0.6249, 0.8031], ["O", 0.0516, 0.2927, 0.8215], ["O", 0.1619, 0.8449, 0.9639], ["O", 0.9911, 0.7648, 0.9072], ["O", 0.0011, 0.1784, 0.6883], ["O", 0.8344, 0.6677, 0.9631], ["Al", 0.4987, 0.8321, 0.6743], ["Al", 0.059, 0.6885, 0.831], ["O", 0.0684, 0.5842, 0.7992], ["O", 0.1913, 0.8337, 0.6445], ["Ca", 0.5394, 0.7024, 0.9294], ["O", 0.6674, 0.0064, 0.68], ["O", 0.9892, 0.6632, 0.6848], ["O", 0.3099, 0.1452, 0.6443], ["O", 0.4082, 0.2863, 0.7502], ["O", 0.5764, 0.3189, 0.7996], ["O", 0.2692, 0.5325, 0.859], ["Ca", 0.3909, 0.8304, 0.8007], ["Al", 0.1562, 0.6699, 0.6681], ["O", 0.8102, 0.6456, 0.6448], ["Al", 0.9702, 0.1454, 0.8518], ["Al", 0.5111, 0.421, 0.8769], ["Al", 0.0112, 0.6412, 0.7591], ["O", 0.8878, 0.67, 0.8329], ["O", 0.7117, 0.8203, 0.755], ["Ca", 0.8126, 0.2975, 0.9322], ["Al", 0.8432, 0.013, 0.6685], ["Al", 0.1369, 0.7367, 0.9012], ["O", 0.7035, 0.8445, 0.6439], ["Al", 0.3234, 0.9733, 0.9467], ["O", 0.8065, 0.3593, 0.8233], ["O", 0.1257, 0.1205, 0.7372], ["O", 0.3273, 0.0001, 0.7449], ["O", 0.8435, 0.6061, 0.7738], ["O", 0.1683, 0.363, 0.9618]]}, "structure_after_r2scan": {"lattice_angstrom": [[9.228, 5.328, 0.0], [-9.228, 5.328, 0.0], [0.0, 0.0, 44.995]], "sites_fractional": [["Si", 0.0038, 0.5003, 0.6073], ["Si", 0.1688, 0.8329, 0.6086], ["Si", 0.0015, 0.0051, 0.6088], ["Si", 0.1681, 0.3334, 0.6084], ["Si", 0.3383, 0.6726, 0.6103], ["Si", 0.3305, 0.164, 0.6086], ["Si", 0.4998, 0.5033, 0.6114], ["Si", 0.6734, 0.8358, 0.6078], ["Si", 0.4991, 0.0047, 0.6088], ["Si", 0.6698, 0.3349, 0.6105], ["Si", 0.8301, 0.6637, 0.6093], ["Si", 0.8378, 0.1711, 0.6083], ["C", 0.1698, 0.6678, 0.5948], ["C", 0.3329, 0.0002, 0.5942], ["C", 0.1684, 0.1684, 0.5942], ["C", 0.3346, 0.503, 0.5963], ["C", 0.5045, 0.838, 0.5961], ["C", 0.501, 0.3347, 0.5974], ["C", 0.6659, 0.666, 0.5948], ["C", 0.8356, 0.0036, 0.5944], ["C", 0.6684, 0.1688, 0.5957], ["C", 0.8352, 0.5002, 0.5954], ["C", 0.9998, 0.8341, 0.5967], ["C", 0.0026, 0.3345, 0.594], ["Si", 0.1675, 0.6667, 0.553], ["Si", 0.3331, 0.9999, 0.5528], ["Si", 0.1669, 0.1669, 0.5528], ["Si", 0.3336, 0.5007, 0.5537], ["Si", 0.5006, 0.834, 0.5534], ["Si", 0.5003, 0.3338, 0.554], ["Si", 0.666, 0.666, 0.5531], ["Si", 0.8337, 0.0008, 0.5527], ["Si", 0.6668, 0.167, 0.5533], ["Si", 0.8332, 0.4998, 0.5532], ["Si", 0.9998, 0.8334, 0.5536], ["Si", 0.0005, 0.3333, 0.5526], ["C", 0.1667, 0.5, 0.5392], ["C", 0.3333, 0.8333, 0.5392], ["C", 0.1667, 1.0, 0.5392], ["C", 0.3333, 0.3333, 0.5392], ["C", 0.5, 0.6667, 0.5392], ["C", 0.5, 0.1667, 0.5392], ["C", 0.6667, 0.5, 0.5392], ["C", 0.8333, 0.8333, 0.5392], ["C", 0.6667, 1.0, 0.5392], ["C", 0.8333, 0.3333, 0.5392], ["C", 0.0, 0.6667, 0.5392], ["C", 0.0, 0.1667, 0.5392], ["Si", 0.1667, 0.5, 0.4971], ["Si", 0.3333, 0.8333, 0.4971], ["Si", 0.1667, 1.0, 0.4971], ["Si", 0.3333, 0.3333, 0.4971], ["Si", 0.5, 0.6667, 0.4971], ["Si", 0.5, 0.1667, 0.4971], ["Si", 0.6667, 0.5, 0.4971], ["Si", 0.8333, 0.8333, 0.4971], ["Si", 0.6667, 1.0, 0.4971], ["Si", 0.8333, 0.3333, 0.4971], ["Si", 0.0, 0.6667, 0.4971], ["Si", 0.0, 0.1667, 0.4971], ["C", 0.1667, 0.6667, 0.4831], ["C", 0.3333, 0.0, 0.4831], ["C", 0.1667, 0.1667, 0.4831], ["C", 0.3333, 0.5, 0.4831], ["C", 0.5, 0.8333, 0.4831], ["C", 0.5, 0.3333, 0.4831], ["C", 0.6667, 0.6667, 0.4831], ["C", 0.8333, 0.0, 0.4831], ["C", 0.6667, 0.1667, 0.4831], ["C", 0.8333, 0.5, 0.4831], ["C", 0.0, 0.8333, 0.4831], ["C", 0.0, 0.3333, 0.4831], ["Si", 0.1667, 0.6667, 0.4412], ["Si", 0.3333, 0.0, 0.4412], ["Si", 0.1667, 0.1667, 0.4412], ["Si", 0.3333, 0.5, 0.4412], ["Si", 0.5, 0.8333, 0.4412], ["Si", 0.5, 0.3333, 0.4412], ["Si", 0.6667, 0.6667, 0.4412], ["Si", 0.8333, 0.0, 0.4412], ["Si", 0.6667, 0.1667, 0.4412], ["Si", 0.8333, 0.5, 0.4412], ["Si", 0.0, 0.8333, 0.4412], ["Si", 0.0, 0.3333, 0.4412], ["C", 1.0, 0.5, 0.4273], ["C", 0.1667, 0.8333, 0.4273], ["C", 0.0, 0.0, 0.4273], ["C", 0.1667, 0.3333, 0.4273], ["C", 0.3333, 0.6667, 0.4273], ["C", 0.3333, 0.1667, 0.4273], ["C", 0.5, 0.5, 0.4273], ["C", 0.6667, 0.8333, 0.4273], ["C", 0.5, 1.0, 0.4273], ["C", 0.6667, 0.3333, 0.4273], ["C", 0.8333, 0.6667, 0.4273], ["C", 0.8333, 0.1667, 0.4273], ["Si", 1.0, 0.5, 0.3852], ["Si", 0.1667, 0.8333, 0.3852], ["Si", 0.0, 0.0, 0.3852], ["Si", 0.1667, 0.3333, 0.3852], ["Si", 0.3333, 0.6667, 0.3852], ["Si", 0.3333, 0.1667, 0.3852], ["Si", 0.5, 0.5, 0.3852], ["Si", 0.6667, 0.8333, 0.3852], ["Si", 0.5, 1.0, 0.3852], ["Si", 0.6667, 0.3333, 0.3852], ["Si", 0.8333, 0.6667, 0.3852], ["Si", 0.8333, 0.1667, 0.3852], ["C", 0.1667, 0.6667, 0.3712], ["C", 0.3333, 0.0, 0.3712], ["C", 0.1667, 0.1667, 0.3712], ["C", 0.3333, 0.5, 0.3712], ["C", 0.5, 0.8333, 0.3712], ["C", 0.5, 0.3333, 0.3712], ["C", 0.6667, 0.6667, 0.3712], ["C", 0.8333, 0.0, 0.3712], ["C", 0.6667, 0.1667, 0.3712], ["C", 0.8333, 0.5, 0.3712], ["C", 0.0, 0.8333, 0.3712], ["C", 0.0, 0.3333, 0.3712], ["H", 0.1667, 0.6667, 0.3474], ["H", 0.3333, 0.0, 0.3474], ["H", 0.1667, 0.1667, 0.3474], ["H", 0.3333, 0.5, 0.3474], ["H", 0.5, 0.8333, 0.3474], ["H", 0.5, 0.3333, 0.3474], ["H", 0.6667, 0.6667, 0.3474], ["H", 0.8333, 0.0, 0.3474], ["H", 0.6667, 0.1667, 0.3474], ["H", 0.8333, 0.5, 0.3474], ["H", 0.0, 0.8333, 0.3474], ["H", 0.0, 0.3333, 0.3474], ["Si", 0.9957, 0.4961, 0.0007], ["Si", 0.1617, 0.8309, 0.0008], ["Si", 0.9939, 0.9937, 0.9988], ["Si", 0.1652, 0.3358, 0.9982], ["Si", 0.3346, 0.667, 0.0004], ["Si", 0.3317, 0.1613, 0.9996], ["Si", 0.4977, 0.4972, 0.9993], ["Si", 0.6653, 0.8353, 0.0013], ["Si", 0.4975, 0.9969, 0.9995], ["Si", 0.6653, 0.3304, 0.9999], ["Si", 0.8308, 0.6645, 0.9994], ["Si", 0.8367, 0.1635, 0.0011], ["C", 0.1649, 0.6649, 0.0137], ["C", 0.3311, 0.9976, 0.0144], ["C", 0.1643, 0.1648, 0.0109], ["C", 0.3332, 0.4987, 0.0137], ["C", 0.498, 0.8327, 0.0144], ["C", 0.4973, 0.3299, 0.0135], ["C", 0.6637, 0.6647, 0.0132], ["C", 0.8336, 0.9974, 0.0152], ["C", 0.6666, 0.1642, 0.0131], ["C", 0.8302, 0.4977, 0.0137], ["C", 0.9967, 0.831, 0.0142], ["C", 0.9998, 0.3322, 0.0147], ["Si", 0.1664, 0.6663, 0.0558], ["Si", 0.333, 0.9997, 0.056], ["Si", 0.166, 0.1663, 0.0549], ["Si", 0.3334, 0.4997, 0.0556], ["Si", 0.4993, 0.8331, 0.0561], ["Si", 0.4992, 0.3326, 0.0557], ["Si", 0.6659, 0.6661, 0.0555], ["Si", 0.8338, 0.9994, 0.0563], ["Si", 0.6666, 0.1661, 0.0555], ["Si", 0.8328, 0.4995, 0.0557], ["Si", 0.9991, 0.833, 0.0558], ["Si", 0.0003, 0.3332, 0.056], ["C", 0.1667, 0.5, 0.0698], ["C", 0.3333, 0.8333, 0.0698], ["C", 0.1667, 1.0, 0.0698], ["C", 0.3333, 0.3333, 0.0698], ["C", 0.5, 0.6667, 0.0698], ["C", 0.5, 0.1667, 0.0698], ["C", 0.6667, 0.5, 0.0698], ["C", 0.8333, 0.8333, 0.0698], ["C", 0.6667, 1.0, 0.0698], ["C", 0.8333, 0.3333, 0.0698], ["C", 0.0, 0.6667, 0.0698], ["C", 0.0, 0.1667, 0.0698], ["Si", 0.1667, 0.5, 0.1119], ["Si", 0.3333, 0.8333, 0.1119], ["Si", 0.1667, 1.0, 0.1119], ["Si", 0.3333, 0.3333, 0.1119], ["Si", 0.5, 0.6667, 0.1119], ["Si", 0.5, 0.1667, 0.1119], ["Si", 0.6667, 0.5, 0.1119], ["Si", 0.8333, 0.8333, 0.1119], ["Si", 0.6667, 1.0, 0.1119], ["Si", 0.8333, 0.3333, 0.1119], ["Si", 0.0, 0.6667, 0.1119], ["Si", 0.0, 0.1667, 0.1119], ["C", 0.1667, 0.6667, 0.1259], ["C", 0.3333, 0.0, 0.1259], ["C", 0.1667, 0.1667, 0.1259], ["C", 0.3333, 0.5, 0.1259], ["C", 0.5, 0.8333, 0.1259], ["C", 0.5, 0.3333, 0.1259], ["C", 0.6667, 0.6667, 0.1259], ["C", 0.8333, 0.0, 0.1259], ["C", 0.6667, 0.1667, 0.1259], ["C", 0.8333, 0.5, 0.1259], ["C", 0.0, 0.8333, 0.1259], ["C", 0.0, 0.3333, 0.1259], ["Si", 0.1667, 0.6667, 0.1679], ["Si", 0.3333, 0.0, 0.1679], ["Si", 0.1667, 0.1667, 0.1679], ["Si", 0.3333, 0.5, 0.1679], ["Si", 0.5, 0.8333, 0.1679], ["Si", 0.5, 0.3333, 0.1679], ["Si", 0.6667, 0.6667, 0.1679], ["Si", 0.8333, 0.0, 0.1679], ["Si", 0.6667, 0.1667, 0.1679], ["Si", 0.8333, 0.5, 0.1679], ["Si", 0.0, 0.8333, 0.1679], ["Si", 0.0, 0.3333, 0.1679], ["C", 1.0, 0.5, 0.1817], ["C", 0.1667, 0.8333, 0.1817], ["C", 0.0, 0.0, 0.1817], ["C", 0.1667, 0.3333, 0.1817], ["C", 0.3333, 0.6667, 0.1817], ["C", 0.3333, 0.1667, 0.1817], ["C", 0.5, 0.5, 0.1817], ["C", 0.6667, 0.8333, 0.1817], ["C", 0.5, 1.0, 0.1817], ["C", 0.6667, 0.3333, 0.1817], ["C", 0.8333, 0.6667, 0.1817], ["C", 0.8333, 0.1667, 0.1817], ["Si", 1.0, 0.5, 0.2238], ["Si", 0.1667, 0.8333, 0.2238], ["Si", 0.0, 0.0, 0.2238], ["Si", 0.1667, 0.3333, 0.2238], ["Si", 0.3333, 0.6667, 0.2238], ["Si", 0.3333, 0.1667, 0.2238], ["Si", 0.5, 0.5, 0.2238], ["Si", 0.6667, 0.8333, 0.2238], ["Si", 0.5, 1.0, 0.2238], ["Si", 0.6667, 0.3333, 0.2238], ["Si", 0.8333, 0.6667, 0.2238], ["Si", 0.8333, 0.1667, 0.2238], ["C", 0.1667, 0.6667, 0.2379], ["C", 0.3333, 0.0, 0.2379], ["C", 0.1667, 0.1667, 0.2379], ["C", 0.3333, 0.5, 0.2379], ["C", 0.5, 0.8333, 0.2379], ["C", 0.5, 0.3333, 0.2379], ["C", 0.6667, 0.6667, 0.2379], ["C", 0.8333, 0.0, 0.2379], ["C", 0.6667, 0.1667, 0.2379], ["C", 0.8333, 0.5, 0.2379], ["C", 0.0, 0.8333, 0.2379], ["C", 0.0, 0.3333, 0.2379], ["H", 0.1667, 0.6667, 0.2616], ["H", 0.3333, 0.0, 0.2616], ["H", 0.1667, 0.1667, 0.2616], ["H", 0.3333, 0.5, 0.2616], ["H", 0.5, 0.8333, 0.2616], ["H", 0.5, 0.3333, 0.2616], ["H", 0.6667, 0.6667, 0.2616], ["H", 0.8333, 0.0, 0.2616], ["H", 0.6667, 0.1667, 0.2616], ["H", 0.8333, 0.5, 0.2616], ["H", 0.0, 0.8333, 0.2616], ["H", 0.0, 0.3333, 0.2616], ["O", 0.352, 0.4032, 0.8088], ["O", 0.853, 0.8536, 0.6894], ["O", 0.5459, 0.7026, 0.6907], ["O", 0.0357, 0.8049, 0.7384], ["Al", 0.795, 0.4914, 0.6756], ["O", 0.5049, 0.3157, 0.9092], ["O", 0.1112, 0.6461, 0.8652], ["O", 0.4227, 0.6529, 0.7729], ["Al", 0.2806, 0.3197, 0.7312], ["O", 0.1602, 0.9881, 0.6873], ["O", 0.5447, 0.5939, 0.8822], ["O", 0.6265, 0.2248, 0.7473], ["O", 0.6672, 0.8545, 0.9655], ["Ca", 0.837, 0.799, 0.8712], ["Al", 0.9238, 0.8089, 0.9386], ["Al", 0.136, 0.9815, 0.7587], ["Al", 0.8072, 0.2948, 0.7356], ["Al", 0.3918, 0.2749, 0.7915], ["Al", 0.3187, 0.997, 0.6688], ["Al", 0.6561, 0.0049, 0.8821], ["Al", 0.7027, 0.7006, 0.6704], ["O", 0.7873, 0.0085, 0.8575], ["Al", 0.1275, 0.5085, 0.7282], ["O", 0.4733, 0.127, 0.694], ["Al", 0.1657, 0.1536, 0.6689], ["O", 0.8138, 0.1125, 0.7355], ["O", 0.6599, 0.53, 0.6913], ["O", 0.8515, 0.289, 0.775], ["Ca", 0.3775, 0.1021, 0.8772], ["O", 0.8028, 0.8494, 0.9186], ["Al", 0.3315, 0.8461, 0.7297], ["O", 0.605, 0.1355, 0.8695], ["O", 0.043, 0.0222, 0.8469], ["Al", 0.64, 0.1631, 0.6734], ["O", 0.2866, 0.9145, 0.9097], ["Al", 0.1026, 0.9676, 0.8168], ["O", 0.7442, 0.0693, 0.9158], ["O", 0.2373, 0.0983, 0.7926], ["O", 0.4787, 0.9898, 0.9635], ["Al", 0.4565, 0.1654, 0.7323], ["O", 0.6536, 0.424, 0.8557], ["O", 0.504, 0.8605, 0.7343], ["Al", 0.0225, 0.3405, 0.6659], ["O", 0.306, 0.2999, 0.6918], ["O", 0.3466, 0.2913, 0.8604], ["Al", 0.8083, 0.994, 0.9427], ["O", 0.1538, 0.5716, 0.9138], ["O", 0.1379, 0.5044, 0.6893], ["O", 0.479, 0.7207, 0.8286], ["O", 0.4164, 0.5087, 0.7253], ["O", 0.6039, 0.0254, 0.7867], ["O", 0.184, 0.8586, 0.822], ["Al", 0.2314, 0.3535, 0.8458], ["Al", 0.0024, 0.8251, 0.6997], ["O", 0.6539, 0.3285, 0.9632], ["Al", 0.1657, 0.5167, 0.9498], ["O", 0.8549, 0.1835, 0.6452], ["O", 0.2008, 0.6821, 0.7455], ["O", 0.8918, 0.3799, 0.8839], ["Al", 0.7986, 0.7406, 0.7797], ["Al", 0.9638, 0.376, 0.8052], ["O", 0.3306, 0.6599, 0.9637], ["O", 0.8515, 0.1545, 0.9654], ["O", 0.3206, 0.826, 0.69], ["O", 0.0811, 0.2827, 0.8757], ["Al", 0.4743, 0.5935, 0.8036], ["Al", 0.4472, 0.6735, 0.8657], ["O", 0.6844, 0.3321, 0.6474], ["O", 0.9996, 0.4892, 0.9643], ["Al", 0.9937, 0.1651, 0.7287], ["O", 0.9765, 0.8971, 0.7863], ["Al", 0.6687, 0.2193, 0.7885], ["O", 0.5084, 0.8258, 0.8878], ["Al", 0.739, 0.3168, 0.8614], ["Al", 0.6689, 0.9678, 0.7561], ["O", 0.4874, 0.021, 0.6455], ["Al", 0.7257, 0.5009, 0.8173], ["Al", 0.4662, 0.484, 0.6877], ["O", 0.496, 0.4809, 0.9623], ["O", 0.1272, 0.3488, 0.7384], ["Al", 0.5016, 0.3292, 0.9473], ["O", 0.3508, 0.1559, 0.9614], ["O", 0.7894, 0.3174, 0.6942], ["O", 0.9993, 0.0282, 0.6449], ["O", 0.9536, 0.4784, 0.7362], ["O", 0.5028, 0.5216, 0.6475], ["O", 0.3465, 0.6966, 0.6468], ["O", 0.0178, 0.4954, 0.644], ["Al", 0.0888, 0.4636, 0.8796], ["O", 0.9696, 0.9739, 0.9618], ["O", 0.1565, 0.318, 0.6449], ["Al", 0.5155, 0.6906, 0.7388], ["O", 0.6506, 0.6178, 0.8041], ["O", 0.0464, 0.2844, 0.8222], ["O", 0.1619, 0.8463, 0.9644], ["O", 0.992, 0.7604, 0.9077], ["O", 0.9962, 0.1721, 0.6886], ["O", 0.8343, 0.6679, 0.9636], ["Al", 0.4919, 0.8242, 0.6746], ["Al", 0.0531, 0.6785, 0.8312], ["O", 0.0589, 0.572, 0.7995], ["O", 0.1866, 0.8276, 0.6448], ["Ca", 0.5416, 0.699, 0.9301], ["O", 0.6596, 0.0001, 0.6804], ["O", 0.982, 0.6546, 0.6853], ["O", 0.3032, 0.1379, 0.6447], ["O", 0.3991, 0.2772, 0.7507], ["O", 0.5688, 0.309, 0.8002], ["O", 0.2692, 0.5236, 0.8612], ["Ca", 0.3799, 0.8173, 0.8002], ["Al", 0.1492, 0.662, 0.6684], ["O", 0.8039, 0.64, 0.6452], ["Al", 0.9661, 0.1369, 0.8521], ["Al", 0.5121, 0.4172, 0.8774], ["Al", 0.0012, 0.6307, 0.7598], ["O", 0.8822, 0.6594, 0.8339], ["O", 0.7017, 0.8101, 0.756], ["Ca", 0.8118, 0.294, 0.9325], ["Al", 0.8365, 0.007, 0.6687], ["Al", 0.1378, 0.7325, 0.9012], ["O", 0.6986, 0.8405, 0.6443], ["Al", 0.3232, 0.9715, 0.9471], ["O", 0.7994, 0.3465, 0.8235], ["O", 0.1169, 0.1118, 0.7379], ["O", 0.3174, 0.99, 0.7454], ["O", 0.8343, 0.5952, 0.7752], ["O", 0.1681, 0.3616, 0.9623]]}, "definitions": "The barrier for holes is the channel's valence edge less the insulator's, and that for electrons is the insulator's conduction edge less the channel's. By our own rule, the glass's valence edge passes over one filled level for every 20 anions, which in oxides usually puts it 0.2 to 0.7 eV under the highest, and with nitrogen can put it further. Its conduction edge passes over up to as many empty levels that are spread over fewer than ten atoms.", "run_times": ["r²SCAN and HSE06 on the channel's crystal (8 atoms): 8 s on 16 vCPUs (Intel Xeon).", "melt, quench and vibrations of the glass with PET-MAD, 6 runs (125 atoms): 3,064 to 3,245 s each on 4 vCPUs (AMD EPYC).", "r²SCAN relaxation of the glass in the DFT code, 6 runs (125 atoms): 121 to 544 s each on 16 vCPUs (AMD EPYC).", "levels of the glass in the DFT code, once with HSE06 and twice with dielectric-dependent PBE0, 6 runs (125 atoms): 179 to 250 s each on 16 vCPUs (AMD EPYC).", "melt and quench of the insulator on the channel with PET-MAD, 10 runs (295 atoms): 1,305 to 1,521 s each on 16 vCPUs (AMD EPYC).", "r²SCAN relaxation of the stack in the DFT code, 10 runs (391 atoms): 175 to 639 s each on 16 vCPUs (AMD EPYC, Intel Xeon)."]}